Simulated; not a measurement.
{"series": "Core levels of the products of the adsorption of AcOH on hydroxylated HfO₂", "what_changes": "its form and face", "about": "These values are gathered from the members' own records, and the series may have further members that aren't given here. A pair of members is compared in the methods that have both. The methods disagree on it if two put it in opposite orders, each by more than any stated margin, and it's otherwise too close to tell if one is within that margin. Signs are counted likewise. A percentage is null where the mean size is within the margin. Agreement between methods doesn't show that they're right.", "quantities": [{"quantity": "O 1s binding energy from the clean face's vacuum level, in eV", "methods_and_checks": ["Plane-wave PAW DFT in VASP 6.6.1, as the difference of total energies with and without a core hole, corrected on a surface for the hole's periodic images. Each functional takes the same structure, which r²SCAN+rVV10 in our DFT code relaxed, mostly from a learned potential's proposal. Each element's binding energies are tied to one measured line, so the functionals' agreement on their size shows little, and it's their changes between members that test them. The runs have a frozen core, and on our test molecules r²SCAN's 2p shifts of Al, Si, P and S were on average 6 to 7% larger than all-electron PySCF's, by up to 0.6 eV, and some metals' were off by as large a share or more. A small shift whose initial- and final-state parts nearly cancel can be off by a larger one. A member with unlike atoms of an element gives the sort that its note names. Unless the quantity names an element, that atom can be of another element from one member to the next, as the one that binds comes first. Outside metals each face has its own zero, its vacuum level, so a change of binding energy between faces includes that of their potentials, and spectra wouldn't show it as it stands. Members can differ in their site and coverage, and their own records have the known errors."], "members": [{"member": "hydroxylated monoclinic HfO₂(-111), with 2.3 terminal OH and 2.3 bridging OH per nm²", "note": "1s of O in C2H3O2, bonded to C, and to Hf of the surface; its sort is unchecked against measurements", "r²SCAN": 537.22, "HSE06": 537.21, "PBEsol": 537.24}, {"member": "hydroxylated monoclinic HfO₂(001), with 7.6 bridging OH per nm²", "note": "1s of O in C2H3O2, bonded to C, and to Hf of the surface; its sort is unchecked against measurements", "r²SCAN": 536.77, "HSE06": 536.75, "PBEsol": 536.83}], "agreement": {"margin": 0.1, "all methods": {"on_each_member's_sign": {"agree": 2, "disagree": 0}, "on_each_pair's_order": {"agree": 1, "disagree": 0}}, "HSE06 against r²SCAN": {"on_each_member's_sign": {"agree": 2, "disagree": 0}, "on_each_pair's_order": {"agree": 1, "disagree": 0}, "mean_difference": -0.015, "mean_absolute_difference_as_percent_of_the_mean_size": 0.0, "mean_absolute_difference_in_changes_between_members_as_percent_of_their_mean_size": 2.2}, "PBEsol against r²SCAN": {"on_each_member's_sign": {"agree": 2, "disagree": 0}, "on_each_pair's_order": {"agree": 1, "disagree": 0}, "mean_difference": 0.04, "mean_absolute_difference_as_percent_of_the_mean_size": 0.0, "mean_absolute_difference_in_changes_between_members_as_percent_of_their_mean_size": 8.9}}}, {"quantity": "shift from free AcOH's O bonded to C, in eV", "methods_and_checks": ["Plane-wave PAW DFT in VASP 6.6.1, as the difference of total energies with and without a core hole, corrected on a surface for the hole's periodic images. Each functional takes the same structure, which r²SCAN+rVV10 in our DFT code relaxed, mostly from a learned potential's proposal. Each element's binding energies are tied to one measured line, so the functionals' agreement on their size shows little, and it's their changes between members that test them. The runs have a frozen core, and on our test molecules r²SCAN's 2p shifts of Al, Si, P and S were on average 6 to 7% larger than all-electron PySCF's, by up to 0.6 eV, and some metals' were off by as large a share or more. A small shift whose initial- and final-state parts nearly cancel can be off by a larger one. A member with unlike atoms of an element gives the sort that its note names. Unless the quantity names an element, that atom can be of another element from one member to the next, as the one that binds comes first. Outside metals each face has its own zero, its vacuum level, so a change of binding energy between faces includes that of their potentials, and spectra wouldn't show it as it stands. Members can differ in their site and coverage, and their own records have the known errors."], "members": [{"member": "hydroxylated monoclinic HfO₂(-111), with 2.3 terminal OH and 2.3 bridging OH per nm²", "note": "1s of O in C2H3O2, bonded to C, and to Hf of the surface; counted from free AcOH's O bonded to C; its sort is unchecked against measurements", "r²SCAN": -0.96, "HSE06": -0.99, "PBEsol": -1.02}, {"member": "hydroxylated monoclinic HfO₂(001), with 7.6 bridging OH per nm²", "note": "1s of O in C2H3O2, bonded to C, and to Hf of the surface; counted from free AcOH's O bonded to C; its sort is unchecked against measurements", "r²SCAN": -1.42, "HSE06": -1.45, "PBEsol": -1.43}], "agreement": {"margin": 0.1, "all methods": {"on_each_member's_sign": {"agree": 2, "disagree": 0}, "on_each_pair's_order": {"agree": 1, "disagree": 0}}, "HSE06 against r²SCAN": {"on_each_member's_sign": {"agree": 2, "disagree": 0}, "on_each_pair's_order": {"agree": 1, "disagree": 0}, "mean_difference": -0.03, "mean_absolute_difference_as_percent_of_the_mean_size": 2.5, "mean_absolute_difference_in_changes_between_members_as_percent_of_their_mean_size": 0.0}, "PBEsol against r²SCAN": {"on_each_member's_sign": {"agree": 2, "disagree": 0}, "on_each_pair's_order": {"agree": 1, "disagree": 0}, "mean_difference": -0.035, "mean_absolute_difference_as_percent_of_the_mean_size": 2.9, "mean_absolute_difference_in_changes_between_members_as_percent_of_their_mean_size": 10.9}}}, {"quantity": "C 1s binding energy from the clean face's vacuum level, in eV", "methods_and_checks": ["Plane-wave PAW DFT in VASP 6.6.1, as the difference of total energies with and without a core hole, corrected on a surface for the hole's periodic images. Each functional takes the same structure, which r²SCAN+rVV10 in our DFT code relaxed, mostly from a learned potential's proposal. Each element's binding energies are tied to one measured line, so the functionals' agreement on their size shows little, and it's their changes between members that test them. The runs have a frozen core, and on our test molecules r²SCAN's 2p shifts of Al, Si, P and S were on average 6 to 7% larger than all-electron PySCF's, by up to 0.6 eV, and some metals' were off by as large a share or more. A small shift whose initial- and final-state parts nearly cancel can be off by a larger one. A member with unlike atoms of an element gives the sort that its note names. Unless the quantity names an element, that atom can be of another element from one member to the next, as the one that binds comes first. Outside metals each face has its own zero, its vacuum level, so a change of binding energy between faces includes that of their potentials, and spectra wouldn't show it as it stands. Members can differ in their site and coverage, and their own records have the known errors."], "members": [{"member": "hydroxylated monoclinic HfO₂(-111), with 2.3 terminal OH and 2.3 bridging OH per nm²", "note": "1s of C in C2H3O2, bonded to 2 O and C; its own record has a doubt; its sort is unchecked against measurements. Its energy was slow to settle, probably as electrons drifted into a level that the hole pulls down, so every functional's value may include some or all of that transfer.", "r²SCAN": 293.95, "HSE06": 294.27, "PBEsol": 293.76}, {"member": "hydroxylated monoclinic HfO₂(001), with 7.6 bridging OH per nm²", "note": "1s of C in C2H3O2, bonded to 2 O and C; its own record has a doubt; its sort is unchecked against measurements. Its energy was slow to settle, probably as electrons drifted into a level that the hole pulls down, so every functional's value may include some or all of that transfer.", "r²SCAN": 293.61, "HSE06": 293.88, "PBEsol": 293.47}], "agreement": {"margin": 0.1, "all methods": {"on_each_member's_sign": {"agree": 2, "disagree": 0}, "on_each_pair's_order": {"agree": 1, "disagree": 0}}, "HSE06 against r²SCAN": {"on_each_member's_sign": {"agree": 2, "disagree": 0}, "on_each_pair's_order": {"agree": 1, "disagree": 0}, "mean_difference": 0.295, "mean_absolute_difference_as_percent_of_the_mean_size": 0.1, "mean_absolute_difference_in_changes_between_members_as_percent_of_their_mean_size": 14.7}, "PBEsol against r²SCAN": {"on_each_member's_sign": {"agree": 2, "disagree": 0}, "on_each_pair's_order": {"agree": 1, "disagree": 0}, "mean_difference": -0.165, "mean_absolute_difference_as_percent_of_the_mean_size": 0.1, "mean_absolute_difference_in_changes_between_members_as_percent_of_their_mean_size": 14.7}}}, {"quantity": "shift from free AcOH's C bonded to 2 O and C, in eV", "methods_and_checks": ["Plane-wave PAW DFT in VASP 6.6.1, as the difference of total energies with and without a core hole, corrected on a surface for the hole's periodic images. Each functional takes the same structure, which r²SCAN+rVV10 in our DFT code relaxed, mostly from a learned potential's proposal. Each element's binding energies are tied to one measured line, so the functionals' agreement on their size shows little, and it's their changes between members that test them. The runs have a frozen core, and on our test molecules r²SCAN's 2p shifts of Al, Si, P and S were on average 6 to 7% larger than all-electron PySCF's, by up to 0.6 eV, and some metals' were off by as large a share or more. A small shift whose initial- and final-state parts nearly cancel can be off by a larger one. A member with unlike atoms of an element gives the sort that its note names. Unless the quantity names an element, that atom can be of another element from one member to the next, as the one that binds comes first. Outside metals each face has its own zero, its vacuum level, so a change of binding energy between faces includes that of their potentials, and spectra wouldn't show it as it stands. Members can differ in their site and coverage, and their own records have the known errors."], "members": [{"member": "hydroxylated monoclinic HfO₂(-111), with 2.3 terminal OH and 2.3 bridging OH per nm²", "note": "1s of C in C2H3O2, bonded to 2 O and C; counted from free AcOH's C bonded to 2 O and C; its own record has a doubt; its sort is unchecked against measurements. Its energy was slow to settle, probably as electrons drifted into a level that the hole pulls down, so every functional's value may include some or all of that transfer.", "r²SCAN": -1.31, "HSE06": -1.21, "PBEsol": -1.4}, {"member": "hydroxylated monoclinic HfO₂(001), with 7.6 bridging OH per nm²", "note": "1s of C in C2H3O2, bonded to 2 O and C; counted from free AcOH's C bonded to 2 O and C; its own record has a doubt; its sort is unchecked against measurements. Its energy was slow to settle, probably as electrons drifted into a level that the hole pulls down, so every functional's value may include some or all of that transfer.", "r²SCAN": -1.65, "HSE06": -1.6, "PBEsol": -1.69}], "agreement": {"margin": 0.1, "all methods": {"on_each_member's_sign": {"agree": 2, "disagree": 0}, "on_each_pair's_order": {"agree": 1, "disagree": 0}}, "HSE06 against r²SCAN": {"on_each_member's_sign": {"agree": 2, "disagree": 0}, "on_each_pair's_order": {"agree": 1, "disagree": 0}, "mean_difference": 0.075, "mean_absolute_difference_as_percent_of_the_mean_size": 5.1, "mean_absolute_difference_in_changes_between_members_as_percent_of_their_mean_size": 14.7}, "PBEsol against r²SCAN": {"on_each_member's_sign": {"agree": 2, "disagree": 0}, "on_each_pair's_order": {"agree": 1, "disagree": 0}, "mean_difference": -0.065, "mean_absolute_difference_as_percent_of_the_mean_size": 4.4, "mean_absolute_difference_in_changes_between_members_as_percent_of_their_mean_size": 14.7}}}, {"quantity": "shift from free AcOH's C bonded to 3 H and C, in eV", "methods_and_checks": ["Plane-wave PAW DFT in VASP 6.6.1, as the difference of total energies with and without a core hole, corrected on a surface for the hole's periodic images. Each functional takes the same structure, which r²SCAN+rVV10 in our DFT code relaxed, mostly from a learned potential's proposal. Each element's binding energies are tied to one measured line, so the functionals' agreement on their size shows little, and it's their changes between members that test them. The runs have a frozen core, and on our test molecules r²SCAN's 2p shifts of Al, Si, P and S were on average 6 to 7% larger than all-electron PySCF's, by up to 0.6 eV, and some metals' were off by as large a share or more. A small shift whose initial- and final-state parts nearly cancel can be off by a larger one. A member with unlike atoms of an element gives the sort that its note names. Unless the quantity names an element, that atom can be of another element from one member to the next, as the one that binds comes first. Outside metals each face has its own zero, its vacuum level, so a change of binding energy between faces includes that of their potentials, and spectra wouldn't show it as it stands. Members can differ in their site and coverage, and their own records have the known errors."], "members": [{"member": "hydroxylated monoclinic HfO₂(-111), with 2.3 terminal OH and 2.3 bridging OH per nm²", "note": "1s of C in C2H3O2, bonded to 3 H and C; counted from free AcOH's C bonded to 3 H and C; its sort is unchecked against measurements", "r²SCAN": -0.86, "HSE06": -0.83, "PBEsol": -0.91}, {"member": "hydroxylated monoclinic HfO₂(001), with 7.6 bridging OH per nm²", "note": "1s of C in C2H3O2, bonded to 3 H and C; counted from free AcOH's C bonded to 3 H and C; its sort is unchecked against measurements", "r²SCAN": -1.4, "HSE06": -1.38, "PBEsol": -1.43}], "agreement": {"margin": 0.1, "all methods": {"on_each_member's_sign": {"agree": 2, "disagree": 0}, "on_each_pair's_order": {"agree": 1, "disagree": 0}}, "HSE06 against r²SCAN": {"on_each_member's_sign": {"agree": 2, "disagree": 0}, "on_each_pair's_order": {"agree": 1, "disagree": 0}, "mean_difference": 0.025, "mean_absolute_difference_as_percent_of_the_mean_size": 2.2, "mean_absolute_difference_in_changes_between_members_as_percent_of_their_mean_size": 1.9}, "PBEsol against r²SCAN": {"on_each_member's_sign": {"agree": 2, "disagree": 0}, "on_each_pair's_order": {"agree": 1, "disagree": 0}, "mean_difference": -0.04, "mean_absolute_difference_as_percent_of_the_mean_size": 3.5, "mean_absolute_difference_in_changes_between_members_as_percent_of_their_mean_size": 3.7}}}, {"quantity": "shift from the substrate's own line, of a surface atom that the species has changed, in eV", "methods_and_checks": ["Plane-wave PAW DFT in VASP 6.6.1, as the difference of total energies with and without a core hole, corrected on a surface for the hole's periodic images. Each functional takes the same structure, which r²SCAN+rVV10 in our DFT code relaxed, mostly from a learned potential's proposal. Each element's binding energies are tied to one measured line, so the functionals' agreement on their size shows little, and it's their changes between members that test them. The runs have a frozen core, and on our test molecules r²SCAN's 2p shifts of Al, Si, P and S were on average 6 to 7% larger than all-electron PySCF's, by up to 0.6 eV, and some metals' were off by as large a share or more. A small shift whose initial- and final-state parts nearly cancel can be off by a larger one. A member with unlike atoms of an element gives the sort that its note names. Unless the quantity names an element, that atom can be of another element from one member to the next, as the one that binds comes first. Outside metals each face has its own zero, its vacuum level, so a change of binding energy between faces includes that of their potentials, and spectra wouldn't show it as it stands. Members can differ in their site and coverage, and their own records have the known errors."], "members": [{"member": "hydroxylated monoclinic HfO₂(-111), with 2.3 terminal OH and 2.3 bridging OH per nm²", "note": "4f7/2 of surface Hf bonded to 6 O, and to O of the species; its sort is unchecked against measurements", "r²SCAN": 0.12, "HSE06": 0.14, "PBEsol": 0.12}, {"member": "hydroxylated monoclinic HfO₂(001), with 7.6 bridging OH per nm²", "note": "4f7/2 of surface Hf bonded to 6 O, and to O of the species; its sort is unchecked against measurements", "r²SCAN": 0.37, "HSE06": 0.4, "PBEsol": 0.35}], "agreement": {"margin": 0.1, "all methods": {"on_each_member's_sign": {"agree": 2, "disagree": 0}, "on_each_pair's_order": {"agree": 1, "disagree": 0}}, "HSE06 against r²SCAN": {"on_each_member's_sign": {"agree": 2, "disagree": 0}, "on_each_pair's_order": {"agree": 1, "disagree": 0}, "mean_difference": 0.025, "mean_absolute_difference_as_percent_of_the_mean_size": 10.2, "mean_absolute_difference_in_changes_between_members_as_percent_of_their_mean_size": 4.0}, "PBEsol against r²SCAN": {"on_each_member's_sign": {"agree": 2, "disagree": 0}, "on_each_pair's_order": {"agree": 1, "disagree": 0}, "mean_difference": -0.01, "mean_absolute_difference_as_percent_of_the_mean_size": 4.1, "mean_absolute_difference_in_changes_between_members_as_percent_of_their_mean_size": 8.0}}}]}